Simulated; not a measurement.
{"formula": "RbKFe2P2", "space_group": "P4mm", "property": "one free layer's structure and bands, and the energy to peel it off the crystal", "method": {"name": "r²SCAN+rVV10", "program": "dft", "known_error": "Layers with moments or a Hubbard U are all but untested against measurement, and in our tests of r²SCAN+rVV10 on others its exfoliation energies lay within the wide scatter of measurements for three crystals and 35% under the one measurement for a fourth, and of gapless layers only graphene has been compared, whose work function it put 0.3 eV too low."}, "notes": ["The layer is polar, so its work functions are for its lower face and then its upper one, by the heights in its structure.", "The layer's values leave out spin–orbit coupling.", "The free layer keeps the order of spins that it has within the crystal, and no other was tried.", "r²SCAN can give a metal moments that the real one lacks, so the layer's may be false, and so may the bands that it has with them.", "The crystal's spins or orbitals distort it. The bulk structure given here averages that out, but the layer keeps it, and its strain and contacts are counted from the distorted crystal.", "The layer was relaxed with about 14 Å of vacuum between its images, keeping its symmetry, and wasn't tested for distortions or unstable vibrations. Its cell is converged to about 0.3% by its stress, with any steps made between relaxations in fixed cells.", "The space group and the ground state are the bulk crystal's, as are the sizes of the errors in the later notes, though their warnings about the method hold for the layer too.", "The remaining notes are on the crystal's structure and ground state.", "In square sheets of Fe in tetrahedra, r²SCAN gives moments that are too large, and often a gap. Real crystals with such sheets are mostly metals, with smaller moments or, as in FeSe and LiFeAs, no magnetic order.", "r²SCAN+rVV10 can give a metal moments that are too large, or that the real one lacks, and can choose the wrong order."], "caution": "Some of these results are doubtful; see the notes after them.", "values": {"exfoliation_energy_meV_per_Å2": 21.6, "exfoliation_energy_meV_per_atom": 53, "layer_band_gap_eV": 0.0, "layer_states_at_fermi_level_per_eV_per_atom": 0.76, "layer_work_function_eV": [2.5, 2.44], "layer_step_in_vacuum_level_eV": 0.07, "layer_magnetic_order": "antiferromagnetic", "layer_thickness_between_outermost_nuclei_Å": 6.16, "layer_strain_when_freed_percent": {"least": 0.3, "greatest": 0.4}, "layer_spacing_in_the_crystal_Å": 11.01, "shortest_contact_between_layers_Å": 5.4}, "structure": {"free_layer": {"layer_group_in_its_standard_setting": "pmm2", "cell": {"a": 5.558, "b": 10.772, "gamma": 90.0}, "columns": ["element", "x", "y", "height_Å", "moment_within_its_sphere_μB"], "atoms": [["Rb", 0.5, 0.25, -3.078, 0.0], ["Rb", 0.5, 0.75, -3.078, 0.0], ["Rb", 0.0, 0.0, -3.062, 0.0], ["Rb", 0.0, 0.5, -3.062, 0.0], ["K", 0.5, 0.0, 3.062, 0.0], ["K", 0.5, 0.5, 3.062, 0.0], ["K", 0.0, 0.25, 3.078, 0.0], ["K", 0.0, 0.75, 3.078, 0.0], ["Fe", 0.2501, 0.1279, 0.106, 2.59], ["Fe", 0.2501, 0.3721, 0.106, 2.59], ["Fe", 0.2501, 0.6279, 0.106, -2.59], ["Fe", 0.2501, 0.8721, 0.106, -2.59], ["Fe", 0.7499, 0.1279, 0.106, -2.59], ["Fe", 0.7499, 0.3721, 0.106, -2.59], ["Fe", 0.7499, 0.6279, 0.106, 2.59], ["Fe", 0.7499, 0.8721, 0.106, 2.59], ["P", 0.0, 0.25, -1.175, 0.0], ["P", 0.0, 0.75, -1.175, 0.0], ["P", 0.5, 0.0, -1.15, 0.0], ["P", 0.5, 0.5, -1.15, 0.0], ["P", 0.0, 0.0, 1.367, 0.0], ["P", 0.0, 0.5, 1.367, 0.0], ["P", 0.5, 0.25, 1.396, 0.0], ["P", 0.5, 0.75, 1.396, 0.0]], "relaxed_in": "r²SCAN+rVV10"}, "bulk_crystal": {"cell": {"a": 3.856, "c": 11.006}, "sites": [["Rb", "1a", 0, 0, 0], ["K", "1b", 0.5, 0.5, 0.4258], ["Fe", "2c", 0.5, 0, 0.7041], ["P", "1a", 0, 0, 0.5883], ["P", "1b", 0.5, 0.5, 0.8196]], "relaxed_in": "r²SCAN+rVV10", "starting_structure": "a calculated one from the Open Quantum Materials Database"}}, "ground_state": {"method": "r²SCAN+rVV10", "program": "dft", "energy_above_hull_meV_per_atom": 0, "magnetic_order": "antiferromagnetic"}, "notes_on_the_results": {"notes": ["Those differ slightly, which adds to the error of any difference between the runs, and can by itself fail a check.", "The cell given is the layer's magnetic one, with 2 times the area of its chemical cell.", "The shortest contact between the crystal's layers is Rb–K, which may be partly a chemical bond, unlike those in the van der Waals crystals of our tests.", "The remaining notes are on the crystal's structure and ground state.", "In its magnetic order, a distortion strains the crystal by up to 1.7% and shifts atoms by up to 0.03 Å, which is averaged out in the structure that is given."]}, "run_times": {"this_property": ["r²SCAN+rVV10 single point, 5 runs (24 atoms, 360 k-points, spin-polarised): 72 s to 6.5 min each on 16 vCPUs, summing to 17 min.", "r²SCAN+rVV10 single point, 2 runs (24 atoms, 60 k-points, spin-polarised, cell with vacuum): 4.3 to 10 min each on 16 vCPUs.", "r²SCAN+rVV10 relaxation in a fixed cell, 4 runs (24 atoms, 60 k-points, spin-polarised, cell with vacuum, 4 steps): 14 to 19 min each on 16 vCPUs (Intel Xeon), summing to 67 min.", "r²SCAN+rVV10 single point with band energies (24 atoms, 60 k-points, bands at 74 k-points, spin-polarised, cell with vacuum): 7.8 min on 16 vCPUs (AMD EPYC).", "Together these used 28 vCPU-hours."]}}